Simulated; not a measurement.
{"formula": "CuTa2F12", "space_group": "P-1", "property": "a calculation that gave no result", "of": {"calculation": "magnetocrystalline anisotropy", "settings": {"functional": "r2SCAN", "self-consistent": false}}, "method": {"name": "magnetocrystalline anisotropy, for the crystal as relaxed in r²SCAN+U+rVV10 (U = 3 eV on Cu)", "program": "dft"}, "notes": ["The remaining notes are on the crystal's structure and ground state.", "In our tests on five chlorides and bromides, the gap in r²SCAN with a U was up to 1.5 eV too narrow. We have tested no fluoride, whose gap may be several eV too narrow.", "r²SCAN+U+rVV10 can choose the wrong magnetic order, or give one to a crystal that really has none."], "caution": "The crystal's structure or ground state is in some doubt; see the notes after the results.", "structure": {"cell": {"a": 4.931, "b": 5.32, "c": 8.69, "alpha": 74.84, "beta": 88.76, "gamma": 63.41}, "sites": [["Cu", "1a", 0, 0, 0], ["Ta", "2i", 0.2251, 0.5144, 0.7284], ["F", "2i", 0.1937, 0.2582, 0.2823], ["F", "2i", 0.1877, 0.247, 0.9333], ["F", "2i", 0.1935, 0.2604, 0.6278], ["F", "2i", 0.2564, 0.737, 0.8715], ["F", "2i", 0.2928, 0.7434, 0.5485], ["F", "2i", 0.3449, 0.73, 0.2019]], "relaxed_in": "r²SCAN+U+rVV10 (U = 3 eV on Cu)", "starting_structure": "a guess, made by putting other elements into another crystal's structure, and relaxing or resizing it with learned potentials"}, "ground_state": {"method": "r²SCAN+U+rVV10", "program": "dft", "energy_above_hull_meV_per_atom": 0, "magnetic_order": "ferromagnetic", "kind_of_order_is_decided_in_this_method": false}, "notes_on_the_results": {"notes": ["The anisotropy is not settled, since second variation couldn't be solved, and self-consistent runs alone aren't made for an order of so low a symmetry. The finest k-mesh has 60 points, with a smearing of 0.05 eV.", "The remaining notes are on the crystal's structure and ground state.", "The magnetic order is undecided, since the lowest states are too close to rank with confidence."]}, "run_times": {"this_calculation": ["r²SCAN single point with force-theorem magnetic anisotropy, stopped by an error (15 atoms, 60 k-points, spin-polarised): 34 s on 16 vCPUs (AMD EPYC).", "r²SCAN single point (15 atoms, 60 k-points, spin-polarised): 20 s on 16 vCPUs (AMD EPYC).", "pymatgen, Ewald sums of magnetic dipoles: 2 s on 4 vCPUs (Intel Xeon).", "Together these used 15 vCPU-minutes."]}}